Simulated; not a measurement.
{"formula": "Ca2MgIr2", "space_group": "Immm", "property": "magnetic ground state among collinear orders", "method": {"name": "r²SCAN", "program": "dft", "known_error": "On metals with no moment on V to Ni or in an f shell in our tests, it told rightly whether a magnet has a net moment or is an antiferromagnet in 4 of 7, gave moments to 7 of 18 that have no magnetic order, and made weak magnets' moments several times too large. Its competing phases and elements may have used any of our builds. Put on one zero, their energies agreed within 0.13 meV per atom in nine of ten, but about one magnetic run in fifty ended in another state."}, "notes": ["The moments are spins alone, and a site's is that within a sphere whose radius is about 0.4 of its atom's shortest bond.", "The values with spin–orbit coupling rest on a further run, with no atom moved and the spins started along c. All the others leave it out."], "caution": "Some of these results are doubtful; see the notes after them.", "structure": {"cell": {"a": 4.367, "b": 5.547, "c": 8.852}, "sites": [["Ca", "4i", 0, 0, 0.3001], ["Mg", "2b", 0, 0.5, 0.5], ["Ir", "4g", 0, 0.2728, 0]], "relaxed_in": "r²SCAN", "starting_structure": "a calculated one, made by putting other elements into a structure from the Materials Project or the Crystallography Open Database and relaxing it with the learned potential PET-OMat"}, "values": {"magnetic_order": "ferromagnetic", "kind_of_order_is_decided_in_this_method": false, "net_moment_μB_per_formula_unit": 0.54, "magnetisation_T": 0.059, "site_moments_μB": {"Ir": 0.27}, "spin_polarisation_at_fermi_level_percent": -24, "with_spin_orbit": {"sizes_of_spin_moments_μB": {"Ir": 0.0}, "net_spin_moment_μB_per_formula_unit": 0.0}, "without_it_on_the_same_k_points": {"sizes_of_spin_moments_μB": {"Ir": 0.26}, "net_spin_moment_μB_per_formula_unit": 0.48}, "list_of_orders": [{"order": "parallel spins", "energy_meV_per_magnetic_atom": 0}, {"order": "spins opposed in all of the Ir–Ir pairs at 4.37 Å and half at 4.94 Å", "energy_meV_per_magnetic_atom": 1.1}, {"order": "spins opposed in none of the Ir–Ir pairs at 4.37 Å and all at 4.94 Å", "energy_meV_per_magnetic_atom": 2.9}, {"order": "no moments", "energy_meV_per_magnetic_atom": 12.7}]}, "ground_state": {"method": "r²SCAN", "program": "dft", "energy_above_hull_meV_per_atom": 15}, "notes_on_the_results": {"notes": ["By their coarse meshes of k-points, the list's energies can be several meV off.", "The polarisation is averaged over about 0.1 eV, and is negative since it favours the minority spin.", "The magnetic order is undecided, since the lowest states are too close to rank with confidence. One of them has opposed spins and no net moment, and the values are for another. DFT often gives a metal weak moments that the real one lacks, so this one's may not be real.", "This is the lowest state found from 11 collinear starts. The list's distances and energies, per Ir, are from rougher runs with fewer k-points, on the structure relaxed from parallel spins. With the full k-points, and relaxed only where that promised a gain, the best other state lies 1.2 meV per Ir higher.", "Its states at the Fermi level have no value with spin–orbit coupling, since the ground state and the further runs with it and without it don't all have the same net moment, which may or may not be the coupling's doing.", "The moments vanish in a run with spin–orbit coupling, so the magnetic order that is given may exist only without it."]}}